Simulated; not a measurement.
{"formula": "CsNbB2O6", "space_group": "Pmn2_1", "property": "relaxed structure and ground state", "method": {"name": "revPBE", "program": "dft", "in_general": "The crystal is relaxed with density functional theory in a plane-wave PAW code, using revPBE, a GGA functional, with spin. DFT starts from a learned potential's guess (PET-MAD or PET-OMat) where that lies near the starting structure, and from the starting structure too where the guess goes far. A few collinear magnetic orders are tried wherever a moment survives, and the relaxation keeps the starting symmetry unless such an order lowers it. All this is at 0 K, for perfectly ordered crystals, without zero-point energy, spin–orbit coupling, a Hubbard U or long-range dispersion forces."}, "structure": {"cell": {"a": 7.652, "b": 4.266, "c": 9.922}, "sites": [["Cs", "2a", 0, 0.0169, 0], ["Nb", "2a", 0, 0.4018, 0.3889], ["B", "4b", 0.1632, 0.5045, 0.6775], ["O", "2a", 0, 0.5175, 0.7441], ["O", "2a", 0, 0.9869, 0.388], ["O", "4b", 0.1763, 0.4669, 0.5411], ["O", "4b", 0.1901, 0.4677, 0.2559]], "relaxed_in": "revPBE", "starting_structure": "a measured one from the Crystallography Open Database", "before_relaxation": {"space_group": "Pmn2_1", "cell": {"a": 7.527, "b": 3.988, "c": 9.717}, "sites": [["Cs", "2a", 0, 0.073, 0], ["Nb", "2a", 0, 0.3852, 0.3913], ["B", "4b", 0.1633, 0.509, 0.6784], ["O", "2a", 0, 0.535, 0.7453], ["O", "2a", 0, 0.94, 0.3904], ["O", "4b", 0.1782, 0.446, 0.5432], ["O", "4b", 0.1902, 0.437, 0.2677]]}}, "values": {"volume_Å3_per_atom": 16.19, "density_g_per_cm3": 3.52, "formation_energy_eV_per_atom": -2.405, "band_gap_eV": 3.92, "least_direct_gap_eV": 3.99, "magnetic_order": "none"}, "measured": ["Measured at an unlisted temperature: a = 7.527 Å, b = 3.988 Å and c = 9.717 Å (Akella and Keszler, Journal of Solid State Chemistry, 1995; COD 1510644). The relaxed volume is 11.0% larger. In the measured cell, the relaxed fractional coordinates put every atom within 0.23 Å of its measured place."], "notes_on_the_results": {"notes": ["Relaxed CsNbB₂O₆: space group Pmn2_1, 20 atoms in the primitive cell, 16.19 Å³ per atom, 3.52 g/cm³", "Neighbours: Cs has 11 O at 3.25 to 3.85 Å [6 more O at 3.97 to 4.04 Å]. Nb has 6 O (1 at 1.77, 4 at 1.98 to 2.04 and 1 at 2.50 Å) [NbO₆ octahedron, uneven bonds, angles 82 to 98°]. B has 3 O (2 at 1.37 and 1 at 1.41 Å). O1 has 2 B at 1.41 Å (124° apart) and 2 Cs at 3.31 and 3.32 Å. O2 has 2 Nb at 1.77 and 2.50 Å (180° apart) and 1 Cs at 3.85 Å. O3 has 1 B at 1.37 Å, 1 Nb at 2.04 Å (B–O–Nb 134°) and 2 Cs at 3.25 and 3.34 Å. O4 has 1 B at 1.37 Å, 1 Nb at 1.98 Å (B–O–Nb 172°) and 2 Cs at 3.50 and 3.75 Å. The shortest Cs–B distance is 3.73 Å.", "DFT ends in this structure both from the starting structure and from a learned potential's guess.", "Formation energy: −2.405 eV per atom, from bcc Cs (space group Im-3m), bcc Nb (space group Im-3m), α-rhombohedral B (space group R-3m) and O₂ molecules.", "Magnetism: no moments survive from a start with parallel spins.", "Band gap (revPBE): 3.92 eV, indirect, from the zone-boundary point k = (0, 0.5, 0) to Γ. The least direct gap is 3.99 eV, at Γ. Here k is in the reciprocal axes of the conventional cell."]}, "run_times": {"this_calculation": ["revPBE single point, 3 runs (20 atoms): from 24 s (36 k-points, spin-polarised) to 30 s (120 k-points) on 4 vCPUs (AMD EPYC), summing to 79 s.", "revPBE relaxation, 3 runs (20 atoms): from 13 s (24 k-points, 2 steps) to 34 s (36 k-points, 9 steps) on 4 vCPUs, summing to 75 s.", "revPBE single point with band energies (20 atoms, 36 k-points, bands at 68 k-points): 14 s on 16 vCPUs (Intel Xeon).", "revPBE single point with band energies, 2 runs (20 atoms, 36 k-points): 16 s (bands at 10 k-points) and 28 s (bands at 36 k-points) on 4 vCPUs (AMD EPYC).", "Together these used 17 vCPU-minutes."]}}